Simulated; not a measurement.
{"formula": "Ca2CdTeO6", "space_group": "P2_1/c", "property": "electric field gradients and quadrupole couplings", "method": {"name": "r²SCAN", "program": "dft", "known_error": "In our tests on 74 crystals, 83 quadrupole couplings of various elements lay typically 10% from the measured ones, and within 25% four times in five, though small ones can be far off."}, "notes": ["The gradients are for atoms at rest. Vzz is the tensor's principal value of largest size. A coupling is the size of eQVzz/h, for the isotope's tabulated quadrupole moment Q (Stone, IAEA, INDC(NDS)-0833, 2021). A site's number counts its element's sites in the structure's order.", "Spin–orbit coupling is left out, which can move the gradients at and beside Te. In our tests it moved some heavy elements' by next to nothing, and Bi's in Bi₂Se₃ by over half.", "The remaining notes are on the crystal's structure and ground state.", "The gap in r²SCAN is typically 20 to 30% too narrow, by our tests."], "values": {"sites": {"Ca": {"Vzz_1e21_V_per_m2": -2.85, "asymmetry": 0.62, "isotope": "43Ca", "quadrupole_coupling_size_MHz": 2.81, "highest_NQR_line_MHz": 0.578}, "Cd": {"Vzz_1e21_V_per_m2": -3.37, "asymmetry": 0.33}, "Te": {"Vzz_1e21_V_per_m2": -0.84, "asymmetry": 0.53}, "O1": {"Vzz_1e21_V_per_m2": 11.5, "asymmetry": 0.06, "Vzz_axis": "towards a neighbouring Te", "isotope": "17O", "quadrupole_coupling_size_MHz": 7.11, "highest_NQR_line_MHz": 2.13}, "O2": {"Vzz_1e21_V_per_m2": 11.4, "asymmetry": 0.02, "Vzz_axis": "towards a neighbouring Te", "isotope": "17O", "quadrupole_coupling_size_MHz": 7.07, "highest_NQR_line_MHz": 2.12}, "O3": {"Vzz_1e21_V_per_m2": 11.3, "asymmetry": 0.15, "Vzz_axis": "towards a neighbouring Te", "isotope": "17O", "quadrupole_coupling_size_MHz": 6.99, "highest_NQR_line_MHz": 2.09}}}, "structure": {"cell": {"a": 5.541, "b": 5.798, "c": 9.644, "beta": 124.38}, "sites": [["Ca", "4e", 0.2279, 0.058, 0.7452], ["Cd", "2a", 0, 0, 0], ["Te", "2d", 0.5, 0, 0.5], ["O", "4e", 0.1656, 0.1772, 0.4503], ["O", "4e", 0.2608, 0.7247, 0.4296], ["O", "4e", 0.3885, 0.0547, 0.2733]], "relaxed_in": "r²SCAN", "starting_structure": "a calculated one from the Open Quantum Materials Database"}, "ground_state": {"method": "r²SCAN", "program": "dft", "energy_above_hull_meV_per_atom": 0, "magnetic_order": "none"}, "notes_on_the_results": {"notes": ["By Löwdin's projections, O1's p orbital along the axis of Vzz holds 1.53 electrons, and the two across it 1.81 each on average; O2's p orbital along the axis of Vzz holds 1.52 electrons, and the two across it 1.81 each on average; O3's p orbital along the axis of Vzz holds 1.52 electrons, and the two across it 1.80 each on average. These counts move charge from anions to cations, so they compare only between sites with like neighbours, and to about 0.03 electron. In our tests such counts followed large changes of a gradient, but not always those of about 10%."]}, "run_times": {"this_property": ["r²SCAN single point with electric field gradients (20 atoms, 150 k-points): 8 s on 16 vCPUs (AMD EPYC).", "r²SCAN single point (20 atoms, 150 k-points): 13 s on 16 vCPUs (AMD EPYC).", "Together these used 5.6 vCPU-minutes."]}}